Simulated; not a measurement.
{"formula": "TiAl3", "space_group": "I4/mmm", "property": "relaxed structure and ground state", "method": {"name": "r²SCAN+rVV10", "program": "dft", "in_general": "The crystal is relaxed with density functional theory in a plane-wave PAW code, using r²SCAN+rVV10, with spin. That is r²SCAN, a meta-GGA functional, with the nonlocal rVV10 term for dispersion forces. DFT starts from a learned potential's guess (PET-MAD or PET-OMat) where that lies near the starting structure, and from the starting structure too where the guess goes far. A few collinear magnetic orders are tried wherever a moment survives, and the relaxation keeps the starting symmetry unless such an order lowers it. All this is at 0 K, for perfectly ordered crystals, without zero-point energy, spin–orbit coupling or a Hubbard U."}, "structure": {"cell": {"a": 3.819, "c": 8.549}, "sites": [["Ti", "2a", 0, 0, 0], ["Al", "2b", 0, 0, 0.5], ["Al", "4d", 0, 0.5, 0.25]], "relaxed_in": "r²SCAN+rVV10", "starting_structure": "a calculated one from the Materials Project", "before_relaxation": {"space_group": "I4/mmm", "cell": {"a": 3.822, "c": 8.561}, "sites": [["Ti", "2a", 0, 0, 0], ["Al", "2b", 0, 0, 0.5], ["Al", "4d", 0, 0.5, 0.25]]}}, "values": {"volume_Å3_per_atom": 15.58, "density_g_per_cm3": 3.43, "formation_energy_eV_per_atom": -0.431, "cohesive_energy_eV_per_atom": 4.47, "band_gap_eV": 0.0, "magnetic_order": "none"}, "notes_on_the_results": {"notes": ["Relaxed TiAl₃: space group I4/mmm, 4 atoms in the primitive cell, 15.58 Å³ per atom, 3.43 g/cm³", "Neighbours: Ti has 12 Al (4 at 2.70 and 8 at 2.87 Å) [cuboctahedron]. Al1 has 4 Ti at 2.70 Å and 8 Al at 2.87 Å [cuboctahedron]. Al2 has 8 Al (4 at 2.70 and 4 at 2.87 Å) and 4 Ti at 2.87 Å [cuboctahedron]. The shortest Ti–Ti distance is 3.82 Å.", "Formation energy: −0.431 eV per atom, from ω-Ti (space group P6/mmm, lower in r²SCAN+rVV10 than its usual form) and fcc Al (space group Fm-3m).", "Cohesive energy: 4.47 eV per atom, from free atoms. The elements' own are Ti 4.92, Al 3.74. The calculated values leave out spin–orbit coupling, which lowers the cohesive energy of this crystal by 0.01 eV per atom, to 4.46. That estimate has only the changes in the elements' own cohesive energies.", "Magnetism: no moments. No lower state came from starting with parallel or opposed spins.", "Band gap (r²SCAN+rVV10): none, so it is a metal. The density of states at the Fermi level, averaged over about 0.1 eV, is 0.39 per eV per atom."]}, "run_times": {"this_calculation": ["r²SCAN+rVV10 single point, 6 runs: from 3 s (4 atoms, 512 k-points, light settings) to 7 s (8 atoms, 256 k-points, spin-polarised, light settings) on 4 vCPUs (AMD EPYC), summing to 29 s.", "r²SCAN+rVV10 single point (8 atoms, 256 k-points, spin-polarised, light settings): 3 s on 16 vCPUs (AMD EPYC).", "r²SCAN+rVV10 relaxation (4 atoms, 600 k-points, 5 steps): 5 s on 4 vCPUs (AMD EPYC).", "r²SCAN+rVV10 relaxation (4 atoms, 3,456 k-points, 4 steps): 6 s on 16 vCPUs (AMD EPYC).", "r²SCAN+rVV10 single point with band energies (4 atoms, 800 k-points, bands at 301 k-points): 5 s on 4 vCPUs (AMD EPYC).", "Together these used 5.0 vCPU-minutes."]}}